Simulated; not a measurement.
{"material": "amorphous Zr₅₂Ta₂₅Al₂₃ oxide", "family": "optical oxide films and glasses", "design": {"base": "Zr", "second": "Ta", "second_percent": 25, "third": "Al", "third_percent": 23, "fourth": null, "fourth_percent": 0}, "nominal_atomic_percent": {"Al": 7.64, "O": 66.78, "Ta": 8.31, "Zr": 17.28}, "method": "One cell of this glass, which learned potentials quenched from the melt and DFT then relaxed. One cell's values scatter about the glass's. Springs kept the hot anions from pairing. So fast a quench leaves more disorder than a real glass has, and the composition may really crystallise or unmix. VASP then calculated the cells in r²SCAN+rVV10 at one k-point, without spin. A cell counts as relaxed if no force is over 0.15 eV/Å. A learned potential proposes how the ions follow a strain or a field, and directions in which it slides are pinned. That can leave one cell's modulus a fifth too high. The moduli are Voigt's averages, an upper bound. Neighbours are counted within 1.32 times the cation's usual distance to its three nearest anions, and their means are over the cations. The mean bond length averages each kind of bond's median. The formation energy is from the elements' crystals and molecules, whose runs had their own cutoff and k-meshes, with no correction. The electrons' responses are plain r²SCAN's. The spectrum is of independent electrons on a finer mesh, with the empty bands raised by HSE06's shift. Tauc's line is fitted where α is 30,000 to 200,000 per cm, and no gap is given where it ends well below the cells' lowest transitions. The index is at 633 nm, from ε∞ in a finite field, with that spectrum's dispersion.", "check_against_measurements": {"summary": "Against measurements on dense films and bulk glasses of oxides and oxynitrides, this method's mean error, and its root-mean-square error in a change, were: density 1% low and 5% (45 cases); Young's modulus 18% low and 21% (29 cases); index 1% high and 3% (34 cases); dielectric constant κ 3% low and 37% (76 cases); Tauc gap 13% low and 23% (31 cases, and 1 with no value). Over amorphous materials of all sorts, they were 1% high and 2% for 50 bond lengths, and 1% high and 13% for 53 coordination numbers. No formation energy or thermal conductivity was compared.", "properties": {"density": {"bar": "met", "least_change_taken_as_resolved": "12%"}, "Young's modulus": {"bar": "missed, with an error in a change of 21% (23% among films), against a bar of 11% and 64% for predicting no change", "least_change_taken_as_resolved": "26%"}, "refractive index": {"bar": "missed, with an error in a change of 4.1% among films, against a bar of 3.5% and 19% for predicting no change", "least_change_taken_as_resolved": "7%"}, "dielectric constant κ": {"bar": "missed, with an error in a change of 37% (45% among films), against a bar of 15% and 90% for predicting no change", "least_change_taken_as_resolved": "57%"}, "Tauc gap": {"bar": "missed, with an error in a change of 23%, against a bar of 9% and 39% for predicting no change", "least_change_taken_as_resolved": "26%"}, "mean bond length": {"bar": "missed, with an error in a change of 2.7% among films, against a bar of 2% and 22% for predicting no change", "least_change_taken_as_resolved": "4%"}, "mean coordination number": {"bar": "missed, with an error in a change of 13% (15% among films), against a bar of 10% and 69% for predicting no change", "least_change_taken_as_resolved": "17%"}}}, "known_limit": "In the comparison with measurements, five of nine films with much La or Zr had a calculated κ of 1.6 to 1.8 times the measured one, though two of LaLuO₃ had a third too little. So a rise in κ that comes from adding either may not be real.", "atoms_in_the_cell": {"Al": 8, "O": 68, "Ta": 8, "Zr": 18}, "density_g_per_cm3": 5.742, "youngs_modulus_gpa": 126.871, "mean_coordination": 5.912, "mean_bond_length_angstrom": 2.038, "formation_energy_ev_per_atom": -3.397, "bulk_modulus_gpa": 97.728, "shear_modulus_gpa": 49.419, "failures": [], "structure_from_the_learned_potential": {"cubic_cell_side_angstrom": 10.896, "positions_angstrom": {"Al": [[2.572, 5.697, 2.685], [4.793, 5.864, 0.632], [10.795, 3.475, 7.975], [3.784, 6.886, 9.232], [8.1, 6.673, 0.098], [3.043, 8.484, 1.457], [0.089, 7.527, 6.148], [5.942, 10.118, 4.934]], "O": [[2.936, 7.432, 2.959], [2.0, 9.55, 5.099], [8.96, 5.664, 3.046], [2.264, 9.859, 2.465], [10.506, 7.468, 7.847], [8.112, 7.44, 6.749], [4.791, 5.511, 9.831], [7.03, 4.054, 8.982], [2.427, 8.053, 8.833], [4.953, 8.215, 8.953], [8.003, 6.846, 9.213], [5.425, 2.087, 7.852], [10.365, 3.775, 9.74], [1.048, 4.483, 7.062], [7.484, 9.328, 4.936], [8.642, 4.899, 0.389], [10.077, 8.772, 5.239], [5.76, 10.867, 6.525], [4.849, 1.664, 1.714], [7.165, 9.674, 8.937], [0.935, 5.767, 1.937], [5.686, 0.785, 4.022], [6.509, 6.22, 0.962], [10.169, 10.069, 1.154], [6.381, 3.036, 5.708], [8.698, 8.258, 2.889], [4.028, 6.288, 5.126], [3.809, 5.041, 1.738], [1.247, 10.168, 7.532], [4.579, 10.631, 9.552], [4.571, 9.38, 4.068], [10.572, 3.706, 1.795], [10.301, 3.195, 4.447], [9.959, 6.901, 0.163], [0.689, 0.561, 10.199], [3.248, 0.652, 7.05], [9.964, 9.236, 9.503], [4.142, 8.637, 6.488], [3.728, 3.063, 9.679], [8.229, 1.107, 6.028], [5.919, 5.495, 7.154], [7.836, 5.118, 5.505], [0.424, 1.848, 7.492], [1.801, 7.12, 5.924], [5.75, 3.981, 3.4], [6.568, 6.463, 3.848], [8.789, 1.451, 8.892], [9.215, 3.883, 7.247], [8.731, 1.739, 1.1], [3.356, 5.739, 7.854], [6.876, 10.644, 1.506], [4.511, 9.584, 1.335], [10.817, 0.53, 5.123], [1.595, 8.825, 0.354], [2.862, 0.712, 0.734], [3.897, 3.764, 6.223], [7.634, 8.452, 0.382], [10.265, 6.266, 5.137], [1.158, 5.842, 10.122], [6.721, 3.333, 1.0], [8.058, 2.873, 3.397], [3.015, 1.128, 4.59], [1.943, 4.969, 4.233], [3.974, 7.432, 0.259], [9.143, 10.087, 7.235], [6.528, 1.474, 10.092], [0.77, 1.083, 2.358], [8.802, 0.166, 3.328]], "Ta": [[8.483, 9.628, 1.727], [9.125, 10.433, 5.196], [2.52, 5.209, 6.239], [3.32, 8.096, 4.877], [10.706, 5.087, 0.347], [1.151, 10.718, 1.005], [1.675, 0.301, 5.878], [8.626, 8.528, 8.302]], "Zr": [[3.845, 0.211, 2.75], [7.205, 4.861, 2.359], [6.963, 0.726, 8.191], [0.599, 7.754, 9.731], [4.442, 1.553, 10.578], [10.562, 0.331, 8.559], [3.501, 9.645, 8.054], [5.648, 9.104, 10.613], [8.135, 2.939, 10.383], [10.793, 4.971, 3.64], [5.71, 5.02, 5.086], [4.748, 1.726, 5.892], [9.978, 1.99, 2.698], [4.913, 4.087, 8.372], [6.803, 1.683, 2.262], [7.829, 5.437, 7.634], [8.414, 3.056, 5.481], [8.354, 7.13, 4.584]]}}, "structure_relaxed_by_dft": {"cubic_cell_side_angstrom": 10.831, "positions_angstrom": {"Al": [[2.6, 5.636, 2.683], [4.807, 5.855, 0.633], [10.753, 3.387, 7.897], [3.801, 6.877, 9.162], [8.096, 6.602, 0.124], [3.01, 8.46, 1.444], [0.056, 7.474, 6.12], [5.81, 10.01, 4.955]], "O": [[2.883, 7.392, 2.925], [1.966, 9.549, 5.113], [8.908, 5.66, 2.996], [2.209, 9.814, 2.451], [10.425, 7.419, 7.818], [8.053, 7.388, 6.719], [4.836, 5.529, 9.768], [6.993, 3.993, 8.921], [2.454, 8.048, 8.741], [4.974, 8.195, 8.878], [7.968, 6.768, 9.175], [5.287, 2.048, 7.894], [10.388, 3.672, 9.666], [1.054, 4.414, 7.019], [7.367, 9.241, 4.921], [8.646, 4.831, 0.359], [9.984, 8.694, 5.192], [5.662, 10.785, 6.543], [4.83, 1.653, 1.716], [7.135, 9.654, 8.905], [0.983, 5.669, 1.901], [5.614, 0.777, 4.055], [6.524, 6.163, 0.978], [10.154, 10.067, 1.237], [6.346, 3.008, 5.81], [8.604, 8.255, 2.872], [3.965, 6.257, 5.068], [3.882, 5.009, 1.773], [1.183, 10.102, 7.47], [4.573, 10.588, 9.486], [4.475, 9.369, 3.977], [10.492, 3.645, 1.807], [10.267, 3.158, 4.453], [9.95, 6.829, 0.155], [0.651, 0.655, 10.115], [3.181, 0.677, 7.026], [9.913, 9.199, 9.464], [4.213, 8.588, 6.357], [3.691, 3.156, 9.708], [8.146, 1.073, 6.013], [5.876, 5.491, 7.114], [7.785, 5.067, 5.459], [0.425, 1.763, 7.276], [1.766, 7.095, 5.904], [5.73, 3.849, 3.454], [6.492, 6.403, 3.82], [8.772, 1.449, 8.802], [9.187, 3.847, 7.208], [8.704, 1.662, 1.116], [3.338, 5.723, 7.821], [6.786, 10.564, 1.396], [4.454, 9.563, 1.331], [10.685, 0.501, 4.898], [1.602, 8.819, 0.309], [2.882, 0.712, 0.65], [3.864, 3.752, 6.173], [7.63, 8.388, 0.345], [10.195, 6.199, 5.118], [1.219, 5.802, 10.038], [6.7, 3.279, 1.023], [8.051, 2.873, 3.387], [2.923, 1.192, 4.6], [1.93, 4.913, 4.207], [3.962, 7.408, 0.255], [9.07, 9.99, 7.17], [6.543, 1.465, 10.034], [0.906, 1.209, 2.291], [8.584, 0.194, 3.296]], "Ta": [[8.422, 9.603, 1.678], [9.005, 10.341, 5.154], [2.502, 5.202, 6.198], [3.224, 8.1, 4.818], [10.697, 5.0, 0.322], [1.167, 10.713, 0.958], [1.564, 0.412, 5.891], [8.544, 8.456, 8.279]], "Zr": [[3.761, 0.263, 2.752], [7.158, 4.778, 2.385], [6.909, 0.74, 8.126], [0.638, 7.697, 9.659], [4.449, 1.596, 10.497], [10.472, 0.266, 8.517], [3.57, 9.606, 7.949], [5.625, 9.091, 10.584], [8.125, 2.866, 10.347], [10.731, 4.917, 3.602], [5.641, 4.994, 5.074], [4.668, 1.744, 5.88], [9.966, 1.891, 2.749], [4.884, 4.08, 8.338], [6.766, 1.631, 2.311], [7.784, 5.383, 7.6], [8.364, 3.03, 5.466], [8.293, 7.081, 4.543]]}}, "run_times": ["melt and quench on the learned potential PET-MAD-S 1.6 (with VASP's single points, to correct its pressure), 6 runs (99 to 102 atoms): 6,328 to 7,363 s each on 4 vCPUs (AMD EPYC).", "r²SCAN+rVV10 relaxation in VASP, 6 runs (99 to 102 atoms): 435 to 997 s each on 16 vCPUs (AMD EPYC, Intel Xeon).", "r²SCAN response to a field in VASP, 4 runs (99 to 102 atoms): 1,849 to 2,723 s each on 16 vCPUs (AMD EPYC).", "r²SCAN+rVV10 force constants in VASP, 4 runs (99 to 102 atoms): 442 to 719 s each on 16 vCPUs (AMD EPYC, Intel Xeon).", "r²SCAN+rVV10 elastic constants in VASP, 6 runs (99 to 102 atoms): 769 to 2,675 s each on 16 vCPUs (AMD EPYC).", "HSE06 levels in VASP, 4 runs (99 to 102 atoms): 205 to 414 s each on 16 vCPUs (AMD EPYC, Intel Xeon).", "r²SCAN optical spectrum in VASP, 4 runs (99 to 102 atoms): 662 to 1,286 s each on 16 vCPUs (AMD EPYC)."]}